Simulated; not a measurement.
{"fragment": "Rh(hfac)(CO)2", "formula": "RhC7HO4F6", "abbreviations": {"hfac": "hexafluoroacetylacetonate, C5HO2F6"}, "face": "Rh(111)", "about": "Part of a network of reactions for the thermal atomic layer deposition of Rh on itself. The slab was cut from the crystal at rev-vdW-DF2's lattice (a = 3.811 Å), and is 6.6 Å thick, with its lowest 50% of atoms held. In rev-vdW-DF2's tests of this slab with Cl, CO and an adatom, a finer k-mesh than the energies' moved an energy of adsorption by up to 0.01 eV (0.6%), a wider cell (where the site was the same) by 0.04 eV (2.1%), and more held layers by 0.06 eV (3.0%), where the percentages are of those energies' mean size. The clean slab has no moment in rev-vdW-DF2, but r²SCAN+rVV10 has a magnetic state that is 3 meV an atom lower, which isn't used.", "method": "Plane-wave PAW DFT. rev-vdW-DF2 made the structures and vibrations, from starts that learned potentials proposed, and r²SCAN+rVV10, optB88-vdW and RPBE are single points on those structures. optB88-vdW is close kin to rev-vdW-DF2, so their agreement shows little, and RPBE has no dispersion, so it binds large fragments too weakly. A star marks what is adsorbed. Each fragment is alone in its cell on a clean face, where a film that grows is crowded and rough. Energies are electronic, with no zero-point energy unless they say so. The slab is Rh100, with its lowest 50 atoms held, in a cell of 1.57 nm² by 25 Å, with a dipole correction. Its k-mesh is 2×2 shifted for structures and 3×3 for energies, which are extrapolated from a Gaussian smearing of 0.2 eV. Each energy had a search for lower electronic states. rev-vdW-DF2's also tested for a magnet, and the other methods have spin only where it found one. Free molecules and solids were relaxed in rev-vdW-DF2 too, in cells and meshes of their own, and each method has one cutoff for them and the slab. Atoms count as bonded within 1.22 times the sum of their covalent radii plus 0.1 Å, and hollows of different stacking aren't told apart. Wavenumbers are with the slab held still, so by the reduced mass the stretch of a bond to one of its atoms is too low, by up to about half where that atom is much the lighter.", "search": "The learned potential PET-MAD relaxed 112 starts, which were made by bringing the free molecule down onto the face, and as that could put its centre on the slab, 72 more that were docked. It then tried 96 changes to the lowest. Another learned potential relaxed 144 more starts. DFT relaxed 4 of the proposed structures.", "known_errors": ["Against 9 binding energies of H, O and small molecules on Ru, Rh and Ir, derived from measurements, the mean absolute error was 0.33 eV (29% of the mean size) in rev-vdW-DF2, 0.49 (43%) in r²SCAN+rVV10, 0.33 (29%) in optB88-vdW and 0.29 (25%) in RPBE. In rev-vdW-DF2, all of them were too strong. RPBE's error is mostly that of NH₃ and two alkanes, which it binds too weakly or not at all. In rev-vdW-DF2, 7 differences between them of over 0.2 eV (0.61 on average) were 25% off, and 100% had the right sign. So rev-vdW-DF2 missed our pass mark (0.2 eV and 25%, with differences under 50% off and 85% right in sign). Trends between faces are barely tested. No measured case had a halogen, a precursor or a large ligand, or was on Mo or a compound.", "In all 26 whole reactions that were checked against tabulated enthalpies (of metal halides, carbonyls and RuO₄), all four methods put the way from the gaseous precursor to the film too far uphill, by a mean 1.6 to 1.9 eV a molecule (47% to 57% of the mean size). Their spread doesn't show this error, and how it's shared among the steps is unknown.", "A random 75 early fragments were searched again, about three times as hard and from another seed. In rev-vdW-DF2 that found a state over 0.1 eV lower (3% of a mean formation energy) in 6 of them, by at most 0.8 eV. The larger ones among them had had about 50 to 65 starts on PET-MAD, where later ones have 112."], "adsorption_energy_eV": {"reaction": "Rh(hfac)(CO)2(g) → Rh(hfac)(CO)2*", "rev-vdW-DF2": -3.38, "r²SCAN+rVV10": -4.25, "optB88-vdW": -3.41, "RPBE": -0.41, "range": "3.84 eV, 134% of their mean size (0.87 eV without RPBE)", "signs": "agree"}, "formation_energy_eV": {"reaction": "Rh(solid) + 7 CH4(g) + 4 H2O(g) + 6 HF(g) → Rh(hfac)(CO)2* + 20.5 H2(g)", "rev-vdW-DF2": 10.71, "r²SCAN+rVV10": 11.16, "optB88-vdW": 10.16, "RPBE": 15.13, "range": "4.97 eV, 42% of their mean size (1.00 eV without RPBE)", "signs": "agree"}, "desorption": {"about": "Whole, by detailed balance with an ideal gas, assuming that every collision sticks with no barrier, on 15 sites a nm². It may react sooner. The adsorbate's atoms vibrate harmonically on a rigid slab, with imaginary modes and those under 50 cm⁻¹ raised to that, which understates the entropy of what is loosely bound.", "°C": [200, 300, 400], "rev-vdW-DF2_zero_point_change_on_adsorbing_eV": -0.1, "free_energy_of_adsorption_at_10_Pa_eV": {"rev-vdW-DF2": [-1.9, -1.58, -1.26], "r²SCAN+rVV10": [-2.77, -2.45, -2.13], "optB88-vdW": [-1.93, -1.61, -1.29]}, "log10_rate_constant_per_s": {"rev-vdW-DF2": [-16.6, -10.3, -5.9], "r²SCAN+rVV10": [-25.9, -17.9, -12.4], "optB88-vdW": [-16.9, -10.5, -6.1], "range": [9.3, 7.6, 6.5]}, "unbound_at_this_structure_or_too_weakly_bound_for_a_rate_in": ["RPBE"]}, "in_rev-vdW-DF2": {"bonded": "Rh to 3 Rh; C to 1 Rh (×5); O to 1 Rh", "bonds_to_the_slab_Å": {"Rh1–Rh(s)": [2.49, 2.67, 2.72], "C2–Rh(s)": [1.97], "C4–Rh(s)": [1.98], "C7–Rh(s)": [2.17], "C8–Rh(s)": [2.27], "C10–Rh(s)": [2.16], "O11–Rh(s)": [2.34]}, "own_bonds_Å": {"Rh1–C2": 2.03, "C2–O3": 1.18, "Rh1–C4": 2.02, "C4–O5": 1.18, "Rh1–O6": 2.11, "O6–C7": 1.34, "C7–C8": 1.47, "C8–C10": 1.45, "Rh1–O11": 2.16, "C10–O11": 1.35, "C10–C12": 1.54, "C12–F13": 1.36, "C12–F14": 1.35, "C12–F15": 1.36, "C7–C16": 1.54, "C16–F17": 1.35, "C16–F18": 1.36, "C16–F19": 1.35}, "bader_charge_e": -0.95, "bader_charges_e": {"Rh1": 0.64, "C2": 0.85, "O3": -1.07, "C4": 0.85, "O5": -1.07, "O6": -1.01, "C7": 0.59, "C8": -0.1, "C10": 0.57, "O11": -1.01, "C12": 1.75, "F13": -0.64, "F14": -0.61, "F15": -0.64, "C16": 1.74, "F17": -0.64, "F18": -0.64, "F19": -0.61}, "work_function_eV": {"clean": 5.42, "with_it": 5.82}, "d_band_centre_of_the_bonded_atoms_when_clean_eV": -1.77, "largest_move_of_a_slab_atom_Å": 0.19, "wavenumbers_cm-1": "34 53 56 63 67 68 73 82 91 113 137 151 158 180 206 208 210 223 236 273 292 335 361 382 384 391 397 440 455 471 474 485 495 508 551 567 614 627 656 717 764 794 889 977 1017 1064 1074 1087 1091 1157 1199 1215 1259 1385 1820 1836 3059", "poses_and_their_eV_above_it_on_the_structures_mesh": [["Rh to 3 Rh; C to 1 Rh (×5); O to 1 Rh", 0.0], ["Rh to 3 Rh; C to 1 Rh (×5); O to 1 Rh", 0.02]], "structure_Å": "Rh1 0.00 0.00 2.08; C2 -0.41 -1.99 2.16; O3 -0.57 -2.72 3.06; C4 -1.96 0.48 2.13; O5 -2.73 0.64 3.00; O6 2.03 -0.51 2.32; C7 3.03 0.37 2.20; C8 2.86 1.83 2.16; H9 3.74 2.37 2.52; C10 1.64 2.61 2.22; O11 0.38 2.13 2.20; C12 1.71 3.86 3.11; F13 0.77 4.78 2.78; F14 1.49 3.51 4.40; F15 2.92 4.48 3.06; C16 4.20 -0.06 3.11; F17 4.54 -1.36 2.91; F18 5.32 0.69 2.94; F19 3.84 0.06 4.41; Rh(s) -0.38 -1.91 0.19; Rh(s) -1.79 0.49 0.16; Rh(s) 0.96 0.46 -0.17; Rh(s) 3.65 0.45 0.12; Rh(s) 2.32 2.81 0.18; Rh(s) -0.38 2.81 0.09"}, "run_times": ["a search for a fragment's poses with the learned potential PET-MAD (119 atoms): 3,265 s on 16 vCPUs (Intel Xeon).", "relaxations with a learned potential, and not DFT (119 atoms): 70 s on one shared H100.", "rev-vdW-DF2 relaxation of a slab, 5 runs (100 to 119 atoms): 59 to 1,979 s each on 16 vCPUs (AMD EPYC, Intel Xeon).", "rev-vdW-DF2 single point on a slab, with a search for lower electronic states, 3 runs (100 to 119 atoms): 37 to 1,407 s each on 16 vCPUs (AMD EPYC).", "r²SCAN+rVV10 single point on a slab, with a search for lower electronic states, 2 runs (100 to 119 atoms): 352 to 404 s each on 16 vCPUs (AMD EPYC).", "optB88-vdW single point on a slab, with a search for lower electronic states, 2 runs (100 to 119 atoms): 75 to 139 s each on 16 vCPUs (AMD EPYC).", "RPBE single point on a slab, with a search for lower electronic states, 2 runs (100 to 119 atoms): 57 to 86 s each on 16 vCPUs (AMD EPYC).", "rev-vdW-DF2 force constants of an adsorbate by finite differences in the DFT code, 4 runs (119 atoms): 955 to 2,321 s each on 16 vCPUs (AMD EPYC, Intel Xeon)."]}